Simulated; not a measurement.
{"formula": "TbOF", "space_group": "R-3m", "property": "Bader charges", "method": {"name": "r²SCAN, with Bader's analysis of the density", "program": "our DFT code", "known_error": "In our tests on ten compounds of lanthanides with 4f in the core, our DFT code's charge on the lanthanide was 0.03 to 0.08 e higher than VASP's, and no other element's differed by more."}, "notes": ["A Bader charge is not an oxidation state: in a salt it's usually smaller, and in an alloy it also counts how the atoms share the space.", "Our own script averages the atoms' charges, and gives any maximum of the density on a bond between two like atoms of a non-metal or metalloid to those atoms.", "The remaining notes are on the crystal's structure and ground state.", "Tb is calculated as trivalent, with its 4f electrons held in the core, so their moment and levels are left out. Its PAW file is pslibrary's, regenerated with an added f projector that was set by agreement with VASP.", "The gap in r²SCAN is usually too narrow, but the 4f levels that are left out, above all Pr's and Tb's, can really lie inside a wide gap, and make the real one narrower still."], "caution": "The crystal's structure or ground state is in some doubt; see the notes after the results.", "structure": {"cell": {"a": 3.814, "c": 18.974}, "sites": [["Tb", "6c", 0, 0, 0.2417], ["O", "6c", 0, 0, 0.1213], ["F", "6c", 0, 0, 0.3696]], "relaxed_in": "r²SCAN", "starting_structure": "a calculated one from the Materials Project"}, "values": {"mean_charges_e": {"Tb": 2.25, "O": -1.41, "F": -0.84}, "mean_basin_volumes_Å3": {"Tb": 13.5, "O": 14.0, "F": 12.4}}, "ground_state": {"method": "r²SCAN", "program": "our DFT code", "energy_above_hull_meV_per_atom": 0, "magnetic_order_without_4f_moments": "none"}, "notes_on_the_results": {"notes": ["The remaining notes are on the crystal's structure and ground state.", "Learned potentials relaxed some other structures of this formula and put them higher, and DFT didn't calculate them, so one may still be lower."]}, "run_times": {"this_property": ["Our DFT code, r²SCAN single point with Bader charges (6 atoms, 500 k-points): 7 s on 4 vCPUs (AMD EPYC)."]}}